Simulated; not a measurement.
{"formula": "CsCu3TiS4", "space_group": "P2_1/m", "property": "refractive index and optical absorption", "method": {"name": "r²SCAN by independent particles, moved to HSE06's gap, without excitons, local fields, phonons or spin–orbit coupling", "program": "dft", "known_error": "In our tests on 54 crystals with direct gaps over 1.2 eV, it missed the refractive index measured below the gap by 3% on average, while Abbe numbers were about a quarter too high, and absorption near the edge was often only half the measured."}, "notes": ["The onsets share the error of HSE06's gap. In our tests on nine compounds of Cu with an early transition metal, HSE06 was usually too wide, by 0.3 eV on average, and in two such oxides of Ag it was within 0.25.", "Coordinates of k are in the reciprocal axes of the conventional cell.", "The remaining notes are on the crystal's structure and ground state.", "r²SCAN puts Cu's and Ag's filled d levels too high, so such a compound's gap is typically 0.6 to 1.1 eV too narrow, and can close."], "values": {"refractive_index_at_long_wavelengths": 2.42, "electronic_permittivity": 5.84, "refractive_index_at_589_nm": 2.64, "refractive_index_at_589_nm_by_polarisation": {"at 8° from c": 2.48, "along b": 2.58, "nearly perpendicular to the bc plane": 2.85}, "birefringence_at_long_wavelengths": 0.259, "birefringence_at_589_nm": 0.369, "abbe_number": 6.7, "onset_of_direct_absorption_at_1_per_μm_eV": 2.9, "onset_above_band_gap_eV": 0.35, "onset_of_direct_absorption_at_10_per_μm_eV": 3.03, "direct_absorption_at_589_nm_per_μm": 0, "efficiency_of_an_ideal_solar_cell_0.5_μm_thick_by_direct_absorption_percent": 5.2}, "structure": {"cell": {"a": 5.561, "b": 7.524, "c": 10.069, "beta": 105.68}, "sites": [["Cs", "2e", 0.2005, 0.25, 0.3743], ["Cu", "2e", 0.6471, 0.25, 0.7972], ["Cu", "4f", 0.2697, 0.5054, 0.004], ["Ti", "2e", 0.1461, 0.25, 0.7949], ["S", "2e", 0.0161, 0.25, 0.9964], ["S", "2e", 0.8127, 0.25, 0.6136], ["S", "4f", 0.3902, 0.0028, 0.7997]], "relaxed_in": "r²SCAN", "starting_structure": "a calculated one from the Open Quantum Materials Database"}, "ground_state": {"method": "r²SCAN", "program": "dft", "energy_above_hull_meV_per_atom": 9, "magnetic_order": "none"}, "notes_on_the_results": {"notes": ["Every transition is moved up by 0.94 eV, which makes the least direct gap 2.84 eV, as in HSE06. The band gap in HSE06 is 2.55 eV, and without phonons nothing is absorbed between the two.", "The transition across r²SCAN's least direct gap, at a point near k = (0.4, 0, 0.22), is weak: its Kane energy 2|p|²/m is 0.01 eV, as a mean over polarisations. The first transition at that point whose mean Kane energy is 1 eV or more lies 1.55 eV higher.", "Some polarisation reaches 1 per μm at 2.88 eV, and at 2.99 eV all of them do, a spread of 0.11 eV. The first polarisation lies along b and the last at 43° from c, 90° apart.", "Up to 10 eV, the mean ε₂, smoothed by 0.1 eV, has peaks of 7.1 at 3.8 eV, 5.9 at 7.2 eV and 5.5 at 9.5 eV.", "Sunlight (AM1.5G) offers 5.6 mA/cm² above the band gap of 2.55 eV, of which a film 500 nm thick on a mirror, with no reflection at its front, absorbs 2.5 by direct transitions. With only the radiative loss of a perfect absorber with that gap, a film's efficiency would be 5.2%.", "The remaining notes are on the crystal's structure and ground state.", "The crystal lies 9 meV per atom above another structure of this formula, one from our own calculations in space group Pma2."]}, "run_times": {"this_property": ["HSE06 single point with band energies (18 atoms, 30 k-points, bands at 8 k-points): 41 s on 16 vCPUs (Intel Xeon).", "r²SCAN single point with independent-particle optics (18 atoms, 54 k-points, 188 bands, k·p interpolation between the k-points): 1.9 min on 4 vCPUs (Intel Xeon).", "r²SCAN single point with independent-particle optics (18 atoms, 54 k-points, 1 k-point for the optics, 41 empty bands): 86 s on 4 vCPUs (Intel Xeon).", "Together these used 24 vCPU-minutes."]}}